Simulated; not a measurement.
{"formula": "VFeNiSi", "space_group": "F-43m", "property": "relaxed structure and formation energy", "method": {"name": "r²SCAN", "program": "dft", "known_error": "On magnetic metals in our tests, it missed measured formation enthalpies by 0.08 eV per atom and volumes by 2% on average. Its competing phases and elements may have used any of our builds. Put on one zero, their energies agreed within 0.13 meV per atom in nine of ten, but about one magnetic run in fifty ended in another state."}, "notes": ["A learned potential took the relaxation's first steps, and DFT finished it. No distortion of lower symmetry was looked for, except any that an order of spins or orbitals brings, so the crystal may be unstable against one.", "The hull is built from a list of measured and predicted phases of these elements, in the same method. Most of those were relaxed by a learned potential and then loosely by DFT, which in a few left the potential's cell as it was.", "In our tests the cohesive energies of 22 transition metals missed by 0.4 eV per atom on average, and a compound carries its elements' errors in proportion.", "The states at the Fermi level are averaged over about 0.1 eV.", "Our list of phases has no other structure of this formula, so none was compared.", "r²SCAN puts the magnetic metals Cr, Fe and Co too low in energy beside many of their compounds, so one that has been made can seem unstable, most of all where that element is among its competing phases. In our tests, the formation energies of CoSb, Co₂P, Zr₂Co, HfCo₂, FeGe, FeSi and Cr₃Si lay about 0.1 to 0.2 eV per atom above measured ones, but those of Pt's alloys with Cr or Fe (CrPt₃, FePt, FePt₃ and Fe₃Pt) lay about as far below.", "r²SCAN can give a metal moments that are too large, or that the real one lacks, and can choose the wrong order."], "caution": "Some of these results are doubtful; see the notes after them.", "structure": {"cell": {"a": 5.667}, "sites": [["V", "4a", 0, 0, 0], ["Fe", "4c", 0.25, 0.25, 0.25], ["Ni", "4d", 0.75, 0.75, 0.75], ["Si", "4b", 0.5, 0.5, 0.5]], "relaxed_in": "r²SCAN", "before_relaxation": {"source": "a calculated one from the Alexandria database", "space_group": "I-4m2", "cell": {"a": 3.709, "c": 6.626}, "sites": [["V", "2a", 0, 0, 0], ["Fe", "2c", 0, 0.5, 0.25], ["Ni", "2d", 0, 0.5, 0.75], ["Si", "2b", 0, 0, 0.5]]}}, "values": {"formation_energy_eV_per_atom": -0.352, "energy_above_hull_meV_per_atom": 113, "cohesive_energy_eV_per_atom": 5.02, "band_gap_eV": 0.0, "states_at_fermi_level_per_eV_per_atom": 0.62, "unenhanced_sommerfeld_coefficient_mJ_per_K2_per_mol_of_atoms": 1.46, "density_g_per_cm3": 7.06, "volume_Å3_per_atom": 11.38, "magnetic_order": "ferrimagnetic", "kind_of_order_is_decided_in_this_method": true, "net_moment_μB_per_formula_unit": 0.81, "dimensions_of_bonding": 3, "is_polar": false, "nearest_neighbours_Å": {"Fe–Si": 2.45, "V–Ni": 2.45}, "neighbours": {"V": "4 Ni at 2.45 Å, 4 Fe at 2.45 Å and 6 Si at 2.83 Å", "Fe": "4 Si at 2.45 Å, 4 V at 2.45 Å and 6 Ni at 2.83 Å", "Ni": "4 V at 2.45 Å, 4 Si at 2.45 Å and 6 Fe at 2.83 Å", "Si": "4 Fe at 2.45 Å, 4 Ni at 2.45 Å and 6 V at 2.83 Å"}, "lowest_mixture_of_other_formulas": [{"formula": "VNiSi", "space_group": "Pnma", "share_of_atoms": 0.72, "formation_energy_eV_per_atom": -0.617, "structure_is_from": "the Materials Project"}, {"formula": "Fe10Si", "space_group": "C2/m", "share_of_atoms": 0.11, "formation_energy_eV_per_atom": -0.097, "structure_is_by_analogy": true}, {"formula": "Fe8Ni", "space_group": "I4/mmm", "share_of_atoms": 0.09, "formation_energy_eV_per_atom": -0.044, "structure_is_from": "Alexandria"}, {"formula": "VFe7", "space_group": "I4/mmm", "share_of_atoms": 0.08, "formation_energy_eV_per_atom": -0.08, "structure_is_from": "our own calculations"}], "energy_above_that_mixture_meV_per_atom": 113}, "notes_on_the_results": {"notes": ["The crystal's relaxation moved far from the starting structure.", "The crystal's relaxation began in space group I-4m2 with 4 atoms in the primitive cell, and ended within 0.03 Å of the higher symmetry of space group F-43m.", "The formation energy is relative to bcc V, ferromagnetic bcc Fe, ferromagnetic fcc Ni and diamond Si.", "In its magnetic order, a distortion shifts atoms by up to 0.01 Å, which is averaged out in the structure that is given."]}, "run_times": {"relaxation_and_ground_state": ["The learned potential PET-OMat, first guess at the structure, which DFT may not use (4 atoms): 7 s on 4 vCPUs (Intel Xeon).", "r²SCAN single point, 14 runs: from 5 s (4 atoms, 9×9×9 k-mesh, light settings) to 72 s (8 atoms, 864 k-points, spin-polarised) on 4 vCPUs (Intel Xeon), summing to 5.1 min.", "r²SCAN single point (8 atoms, 500 k-points, spin-polarised, light settings): 10 s on 16 vCPUs (Intel Xeon).", "r²SCAN relaxation, 2 runs (4 atoms, spin-polarised): 22 s (9×9×9 k-mesh, 5 steps) and 46 s (800 k-points, 9 steps) on 4 vCPUs (Intel Xeon).", "r²SCAN relaxation, 2 runs (spin-polarised): 12 s (4 atoms, 17×17×17 k-mesh, 4 steps) and 29 s (8 atoms, 392 k-points, 9 steps) on 16 vCPUs.", "r²SCAN single point, 5 runs (4 atoms, spin-polarised, light settings): from 29 s (10×10×10 k-mesh) to 61 s (9×9×9 k-mesh) on 4 vCPUs (Intel Xeon), summing to 3.6 min.", "r²SCAN single point with band energies (8 atoms, 864 k-points, bands at 205 k-points, spin-polarised): 24 s on 16 vCPUs (Intel Xeon).", "Together these used 60 vCPU-minutes."]}}